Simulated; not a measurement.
{"title": "On ZnF₂(110), one Zn atom takes 1 acac in exchange for the surface's halide", "sort": "ligand exchange", "process": "A model of a step in thermal atomic layer etching. Materials and reagents are varied systematically, so this pair needn't be a known or workable etch.", "surface": "ZnF₂(110). The reacting atom is one of the top Zn atoms, chosen for its low coordination. It starts with 5 F as neighbours, of which no F is terminal.", "notation": "Each energy is that of its equation's right side less the left, so it's negative where energy is released. What isn't in square brackets is a gas. acac is acetylacetonate.", "series": [{"series": "On fluorides and fluorinated surfaces, a metal atom takes 1 acac in exchange for the surface's halide", "what_changes": "the surface", "here": "ZnF₂(110)"}, {"series": "On surfaces of ZnF₂, a metal atom takes 1 acac in exchange for the surface's halide", "what_changes": "the face or the site", "here": "ZnF₂(110)"}, {"series": "On the (110) face of a rutile difluoride, a metal atom takes 1 acac in exchange for the surface's halide", "what_changes": "the compound", "here": "ZnF₂"}, {"series": "On ZnF₂(110), one Zn atom takes 1 of an anionic ligand in exchange for the surface's halide", "what_changes": "the ligand", "here": "acac"}, {"series": "On ZnF₂(110), one Zn atom takes one acac after another", "what_changes": "their number", "here": 1}], "method": {"slab": "The slab was cut from the crystal, at r²SCAN+rVV10's lattice, as a stoichiometric and nonpolar one whose ending the learned potential PET-MAD chose. Both its sides were relaxed in r²SCAN+rVV10 before its lowest atoms were held. For this record DFT relaxed all but the 40 held atoms of the slab's 144 (Zn₄₈F₉₆), in a periodic cell of 13.24 by 14.13 Å at 62° (1.65 nm²) that is 30 Å high.", "dft": "Plane-wave PAW DFT in our DFT code, with a cutoff of 570 eV (around which the plane waves fade out), the Γ point alone, Gaussian smearing of 0.02 eV and a dipole correction. Each gas is one molecule in a box, at the same cutoff. Structures were converged on r²SCAN+rVV10's own forces, to 0.03 eV/Å unless a doubt says otherwise, by our optimiser, in which a learned potential only chooses the next point. Each energy is then a single point with a search for lower electronic states, magnetic ones included. The values in HSE06-D3(BJ), rev-vdW-DF2, RPBE and ωB97M-V are such single points on r²SCAN+rVV10's structures, and not those methods' own minima or saddles. RPBE has no dispersion term, so can put a state that dispersion binds, as it does a large adsorbed molecule, far too high.", "search": "Each changed surface was searched with the potential PET-MAD-S 1.6, learned from r²SCAN without spin, with D3(BJ) added, in 144 to 624 relaxations from random starts, short hot dynamics, ligands placed anew and hops of anions. Only forms in which every ligand is whole and bonded to the reacting atom, and no other metal atom has moved by over 1.6 Å, were counted. Those counts include a deeper search, from new starts and with more moves of anions, for the surface without its Zn atom and 2 F. The vacancy was also searched without the limit on moves. Molecules' shapes and spins were searched with the learned potential OrbMol-v2. DFT relaxed the lowest one or few of each, and its own lowest is given. A lower form may exist.", "crystal": "The bulk crystal is ZnF₂ in the space group P4_2/mnm, relaxed in r²SCAN+rVV10, with a 5×5×7 mesh of k-points."}, "known_errors": ["This sort missed our check against the temperatures at which chlorosilanes and TiCl₄ begin to etch fluoride powders, which tests only an order. Over 17 cases, the energy of an atom's whole removal from one flat face in r²SCAN+rVV10 put 28 of 38 like pairs (74%) in the measured order, where the mark was 75% and chance gives 50%. Those cases rest on seven slabs, and no other ligand or sort of surface was tested.", "A search with twice the effort and another seed led DFT to a form of one of the changed surfaces over 0.1 eV lower in 11 of 46 repeated cases (by up to 1.33 eV). Those repeats were made without any deeper search. On halides, slabs with 1.5 to 2.1 times the atoms changed 12 cases' energies by 0.076 eV on average (2.1% of their mean size), and by at most 0.22. VASP, on the same structures and where it found the same total moments, changed 26 cases' energies by 0.035 eV on average (1.3% of their mean size), and by at most 0.18. A finer k-mesh changed 24 cases' energies by 0.007 eV on average (0.2% of their mean size), and by at most 0.08.", "With two or more ligands on the atom, one search alone can miss a far lower form. ", "Molecules and crystals passed our check of the changes between like cases, against measured or tabulated enthalpies, which include the vibrations that these energies lack. r²SCAN+rVV10's mean errors, with their shares of the enthalpies' mean size, were 0.17 eV (5%) for 19 sublimations of halides, 0.10 eV (9%) for 13 gaseous dimers and adducts, 0.31 eV (33%) for 9 gas reactions that each exchange two to four F for Cl (half of it from InF₃ alone) and 0.33 eV (35%) for 4 reactions that form gaseous acetylacetonates. In the first two groups its values mostly lie above the enthalpies. On r²SCAN+rVV10's structures the four shares were 4, 8, 50 and 52% in HSE06-D3(BJ); 11, 10, 39 and 46% in rev-vdW-DF2; 43, 42, 41 and 53% in RPBE; 4, 5, 35 and 24% in ωB97M-V.", "Energies are electronic ones, extrapolated to no smearing, with no zero-point, thermal or entropy terms and no spin–orbit coupling. They hold for this slab and coverage, and the slab's size wasn't varied for this case.", "These are differences between minima. No barrier was calculated, nor any decomposition of the ligands, and each gas is the one written molecule, though some would condense or form larger ones."], "values": [{"quantity": "energy to take up the last ligand from its acid", "definition": "[the starting surface] + Hacac → [the surface with 1 acac on its Zn atom and 1 F fewer] + HF", "eV": {"r²SCAN+rVV10": -0.44, "HSE06-D3(BJ)": -0.43, "rev-vdW-DF2": -0.25, "RPBE": 0.48, "ωB97M-V": -0.49}, "agreement": "The 4 methods with dispersion agree on the sign, and span 0.24 eV, or 55% of r²SCAN+rVV10's value. RPBE, without dispersion, has the opposite sign to r²SCAN+rVV10."}, {"quantity": "energy for the atom to leave with its ligands", "definition": "[the surface with 1 acac on its Zn atom and 1 F fewer] → [the surface without its Zn atom and 2 F] + ZnF(acac)", "eV": {"r²SCAN+rVV10": 3.93, "HSE06-D3(BJ)": 3.46, "rev-vdW-DF2": 2.96, "RPBE": 1.07, "ωB97M-V": 3.75}, "agreement": "The 4 methods with dispersion agree on the sign, and span 0.97 eV, or 25% of r²SCAN+rVV10's value. RPBE, without dispersion, has the same sign as r²SCAN+rVV10."}, {"quantity": "energy for the atom to leave as its plain halide", "definition": "[the starting surface] → [the surface without its Zn atom and 2 F] + ZnF₂", "eV": {"r²SCAN+rVV10": 4.03, "HSE06-D3(BJ)": 3.59, "rev-vdW-DF2": 3.09, "RPBE": 1.83, "ωB97M-V": 3.85}, "agreement": "The 4 methods with dispersion agree on the sign, and span 0.94 eV, or 23% of r²SCAN+rVV10's value. RPBE, without dispersion, has the same sign as r²SCAN+rVV10."}, {"quantity": "energy of the whole removal from this site", "definition": "[the starting surface] + Hacac → [the surface without its Zn atom and 2 F] + ZnF(acac) + HF", "eV": {"r²SCAN+rVV10": 3.48, "HSE06-D3(BJ)": 3.03, "rev-vdW-DF2": 2.71, "RPBE": 1.56, "ωB97M-V": 3.27}, "agreement": "The 4 methods with dispersion agree on the sign, and span 0.77 eV, or 22% of r²SCAN+rVV10's value. RPBE, without dispersion, has the same sign as r²SCAN+rVV10."}, {"quantity": "energy of the vacancy's healing", "definition": "[the surface without its Zn atom and 2 F] → [the surface without its Zn atom and 2 F, with its other metal atoms free to change sites]", "eV": {"HSE06-D3(BJ)": -0.65, "rev-vdW-DF2": -0.64, "RPBE": -0.57, "ωB97M-V": -0.68}}, {"quantity": "energy of the whole removal from the bulk crystal", "definition": "[one Zn atom's share of the bulk crystal] + Hacac → ZnF(acac) + HF", "eV": {"r²SCAN+rVV10": 2.31, "HSE06-D3(BJ)": 2.02, "rev-vdW-DF2": 1.78, "RPBE": 1.0, "ωB97M-V": 2.14}, "agreement": "The 4 methods with dispersion agree on the sign, and span 0.53 eV, or 23% of r²SCAN+rVV10's value. RPBE, without dispersion, has the same sign as r²SCAN+rVV10."}, {"quantity": "energy to take up the last ligand from another reagent", "definition": "[the starting surface] + Sn(acac)₂ → [the surface with 1 acac on its Zn atom and 1 F fewer] + SnF(acac)", "eV": {"r²SCAN+rVV10": -0.67, "HSE06-D3(BJ)": -0.66, "rev-vdW-DF2": -0.51, "RPBE": -0.08, "ωB97M-V": -0.63}, "agreement": "The 4 methods with dispersion agree on the sign, and span 0.16 eV, or 24% of r²SCAN+rVV10's value. RPBE, without dispersion, has the same sign as r²SCAN+rVV10."}, {"quantity": "energy of the whole removal from this site by that reagent", "definition": "[the starting surface] + Sn(acac)₂ → [the surface without its Zn atom and 2 F] + ZnF(acac) + SnF(acac)", "eV": {"r²SCAN+rVV10": 3.26, "HSE06-D3(BJ)": 2.8, "rev-vdW-DF2": 2.45, "RPBE": 0.99, "ωB97M-V": 3.12}, "agreement": "The 4 methods with dispersion agree on the sign, and span 0.81 eV, or 25% of r²SCAN+rVV10's value. RPBE, without dispersion, has the same sign as r²SCAN+rVV10."}], "notes": ["The energies of leaving and removal are to the vacancy at the atom's own site. Adding the energy of healing gives them once its neighbours have moved."], "states": {"about": "All of these are r²SCAN+rVV10's, unless a key names another method. An atom's number is its place in the cell, and a bonded neighbour is any atom within about 1.3 times the sum of the covalent radii. A slab's gap and edges are those of the whole thin slab at its k-points, surface states and underside included, so they aren't the material's own. Where a molecule has no bound empty level, its LUMO is a state of its box. The dipole is the whole cell's, and is positive where its positive end is on top. Numbers differ from state to state. Positions are those of the reacting atom, its ligands and their bonded neighbours, or of the atoms around a vacancy, with the vacuum along +z.", "each": [{"state": "the starting surface", "formula": "Zn₄₈F₉₆", "bonded_neighbours_Å": {"Zn43": "F87 1.96, F100 2.00, F120 2.00, F97 2.00, F123 2.00"}, "bonds_that_tie_it_to_the_surface_Å": {"Zn43": [1.96, 2.0, 2.0, 2.0, 2.0]}, "bader_charges_e": {"Zn43": 1.52}, "gap_eV": {"r²SCAN+rVV10": 3.79, "HSE06-D3(BJ)": 5.55}, "band_edges_from_the_vacuum_eV": {"r²SCAN+rVV10": {"highest_filled": -8.34, "lowest_empty": -4.55}, "HSE06-D3(BJ)": {"highest_filled": -9.63, "lowest_empty": -4.08}}, "dipole_e_Å": -0.05, "positions_Å": "Zn43 9.98 6.24 13.81; F87 9.83 6.24 11.85; F97 11.22 4.68 13.87; F100 11.22 7.80 13.88; F120 8.77 4.68 14.12; F123 8.77 7.80 14.12"}, {"state": "the surface with 1 acac on its Zn atom and 1 F fewer", "formula": "Zn₄₈C₅H₇O₂F₉₅", "other_starts_relaxed_by_dft_lie_higher_by_eV": [0.06, 0.53, 0.61], "bonded_neighbours_Å": {"Zn43": "O144 1.93, F87 2.05, F120 2.06, F123 2.06, F97 2.09, F100 2.09"}, "bonds_that_tie_it_to_the_surface_Å": {"Zn43": [2.05, 2.06, 2.06, 2.09, 2.09]}, "ligands'_bonds_to_metal_atoms_Å": ["acac: O144–Zn43 1.93, O150–Zn36 2.03, O150–Zn38 2.03"], "rise_from_its_starting_place_Å": 0.18, "bader_charges_e": {"Zn43": 1.53, "O144": -1.24, "O150": -1.27, "sum over the ligands": -0.66}, "gap_eV": {"r²SCAN+rVV10": 2.8, "HSE06-D3(BJ)": 3.79}, "band_edges_from_the_vacuum_eV": {"r²SCAN+rVV10": {"highest_filled": -6.48, "lowest_empty": -3.68}, "HSE06-D3(BJ)": {"highest_filled": -6.98, "lowest_empty": -3.19}}, "dipole_e_Å": 0.75, "positions_Å": "Zn36 6.68 4.65 13.91; Zn38 6.68 7.83 13.91; Zn43 9.84 6.24 13.99; F87 9.85 6.24 11.94; F97 11.20 4.66 13.87; F100 11.20 7.83 13.85; F120 8.69 4.54 13.86; F123 8.69 7.95 13.84; O144 9.85 6.28 15.92; C145 9.30 6.30 17.04; C146 10.22 6.41 18.22; C147 7.90 6.27 17.32; C148 6.84 6.24 16.44; C149 5.44 6.20 16.95; O150 6.97 6.24 15.14; H151 10.31 7.46 18.50; H152 11.21 6.05 17.95; H153 9.84 5.87 19.09; H154 7.64 6.27 18.37; H155 5.38 6.19 18.04; H156 4.94 5.31 16.55; H157 4.90 7.08 16.57"}, {"state": "Hacac", "formula": "C₅H₈O₂", "bonded_neighbours_Å": {"H1": "O8 1.03"}, "bader_charges_e": {"H1": 0.65, "O8": -1.2}}, {"state": "HF", "formula": "HF", "bonded_neighbours_Å": {"H1": "F2 0.92"}, "bader_charges_e": {"H1": 0.72, "F2": -0.72}}, {"state": "the surface without its Zn atom and 2 F", "formula": "Zn₄₇F₉₄", "other_starts_relaxed_by_dft_lie_higher_by_eV": [0.1, 0.11], "bonded_neighbours_Å": {"F86": "Zn15 1.92, Zn17 1.93", "F96": "Zn42 1.90, Zn22 1.92", "F99": "Zn24 1.90, Zn43 1.91", "F119": "Zn42 1.91, Zn36 1.92", "Zn43": "F128 1.88, F99 1.91, F90 1.99, F124 2.08, F102 2.10", "Zn36": "F131 1.91, F119 1.92, F121 1.96, F118 2.06, F120 2.14", "Zn38": "F128 1.93, F132 1.93, F131 1.95, F123 2.15, F122 2.17, F121 2.22", "Zn22": "F127 1.92, F96 1.92, F97 1.97, F94 2.00, F95 2.18"}, "gap_eV": {"r²SCAN+rVV10": 3.79, "HSE06-D3(BJ)": 5.56}, "dipole_e_Å": 0.13, "positions_Å": "Zn22 13.20 4.50 13.74; Zn36 6.74 4.86 13.82; Zn38 6.72 7.88 14.09; Zn43 10.00 9.27 13.84; F86 9.79 6.23 11.87; F96 11.29 4.52 13.95; F99 11.41 7.98 13.91; F119 8.34 4.06 14.52"}, {"state": "ZnF(acac)", "formula": "ZnC₅H₇O₂F", "bonded_neighbours_Å": {"Zn1": "F2 1.76, O3 1.90, O9 1.90"}, "bader_charges_e": {"Zn1": 1.37, "F2": -0.73, "O3": -1.22, "O9": -1.22}, "homo_lumo_gap_eV": {"r²SCAN+rVV10": 3.91, "HSE06-D3(BJ)": 4.74}, "positions_Å": "Zn1 10.63 10.22 7.35; F2 11.69 10.92 6.13; O3 8.87 10.70 7.89; C4 8.24 10.07 8.80; C5 6.87 10.59 9.09; C6 8.73 8.97 9.52; C7 9.99 8.38 9.37; C8 10.38 7.21 10.22; O9 10.89 8.76 8.54; H10 6.28 10.56 8.17; H11 6.94 11.63 9.39; H12 6.36 10.02 9.87; H13 8.08 8.54 10.27; H14 10.63 6.37 9.57; H15 9.59 6.92 10.91; H16 11.28 7.46 10.78"}, {"state": "ZnF₂", "formula": "ZnF₂", "bonded_neighbours_Å": {"Zn1": "F3 1.71, F2 1.71"}, "bader_charges_e": {"Zn1": 1.36, "F3": -0.68}}, {"state": "the surface without its Zn atom and 2 F, with its other metal atoms free to change sites", "formula": "Zn₄₇F₉₄", "other_starts_relaxed_by_dft_lie_higher_by_eV": [0.11], "bonded_neighbours_Å": {"Zn38": "F122 1.93, F86 1.97, F96 2.01, F120 2.03, F131 2.03", "F86": "Zn38 1.97, Zn15 2.03, Zn17 2.03", "F96": "Zn42 1.98, Zn38 2.01, Zn22 2.12", "F120": "Zn24 2.03, Zn43 2.03, Zn38 2.03", "Zn43": "F122 1.93, F90 1.97, F101 2.01, F120 2.03, F123 2.03", "Zn42": "F82 1.96, F96 1.98, F115 2.00, F93 2.01, F131 2.02", "Zn24": "F128 1.94, F127 1.94, F120 2.03, F98 2.03, F99 2.14, F97 2.14", "Zn36": "F119 1.88, F130 1.91, F117 2.01, F118 2.07, F131 2.07"}, "gap_eV": {"r²SCAN+rVV10": 3.79, "HSE06-D3(BJ)": 5.55}, "dipole_e_Å": 0.3}, {"state": "Sn(acac)₂", "formula": "SnC₁₀H₁₄O₄", "bonded_neighbours_Å": {"Sn1": "O8 2.15, O22 2.15, O2 2.26, O16 2.26"}, "bader_charges_e": {"Sn1": 1.45, "O22": -1.25}}, {"state": "SnF(acac)", "formula": "SnC₅H₇O₂F", "bonded_neighbours_Å": {"Sn1": "F2 1.96, O9 2.13, O3 2.13"}, "bader_charges_e": {"Sn1": 1.44, "F2": -0.76, "O9": -1.25}}]}, "run_times": ["r²SCAN+rVV10 relaxation in our DFT code, with the learned potential PET-MAD choosing the steps, 10 runs (141 to 157 atoms): 34 to 202 s each on 16 vCPUs (AMD EPYC).", "r²SCAN+rVV10 single point in our DFT code, with a search for lower electronic states, 10 runs (141 to 157 atoms): 64 to 103 s each on 16 vCPUs (AMD EPYC).", "search for low forms with the learned potential PET-MAD and D3(BJ), 4 runs (141 to 157 atoms): 2,054 to 4,785 s each on 16 vCPUs (AMD EPYC, Intel Xeon).", "search for low forms with the learned potential PET-MAD and D3(BJ), 2 runs (141 to 144 atoms): 1,988 to 2,667 s each on 32 vCPUs (AMD EPYC, Intel Xeon).", "rev-vdW-DF2 single point in our DFT code, with a search for lower electronic states, 4 runs (141 to 157 atoms): 45 to 83 s each on 16 vCPUs (AMD EPYC).", "RPBE single point in our DFT code, with a search for lower electronic states, 4 runs (141 to 157 atoms): 33 to 52 s each on 16 vCPUs (AMD EPYC).", "HSE06-D3(BJ) single point in our DFT code, with a search for lower electronic states, 3 runs (141 to 157 atoms): 16 to 21 s each on one H200.", "ωB97M-V single point in our DFT code, with a search for lower electronic states, 3 runs (141 to 157 atoms): 42 to 52 s each on one H200.", "search for a molecule's low forms with the learned potential OrbMol-v2, 6 runs (2 to 29 atoms): 10 to 932 s each on 8 vCPUs (AMD EPYC).", "r²SCAN+rVV10 relaxation of a molecule in our DFT code, with the learned potential OrbMol-v2 choosing the steps, 6 runs (2 to 29 atoms): 12 to 823 s each on 16 vCPUs (AMD EPYC).", "r²SCAN+rVV10 single point of a molecule in our DFT code, with a search for lower electronic states, 4 runs (2 to 16 atoms): 30 to 53 s each on 8 vCPUs (AMD EPYC).", "rev-vdW-DF2 single point of a molecule in our DFT code, with a search for lower electronic states, 4 runs (2 to 16 atoms): 16 to 34 s each on 8 vCPUs (AMD EPYC).", "RPBE single point of a molecule in our DFT code, with a search for lower electronic states, 4 runs (2 to 16 atoms): 9 to 20 s each on 8 vCPUs (AMD EPYC).", "HSE06-D3(BJ) single point of a molecule in our DFT code, with a search for lower electronic states, 4 runs (15 to 29 atoms): 13 to 19 s each on one H200.", "ωB97M-V single point of a molecule in our DFT code, with a search for lower electronic states, 4 runs (15 to 29 atoms): 20 to 29 s each on one H200.", "HSE06-D3(BJ) single point of a molecule in our DFT code, with a search for lower electronic states, 2 runs (2 to 3 atoms): 19 to 22 s each on 8 vCPUs (AMD EPYC).", "ωB97M-V single point of a molecule in our DFT code, with a search for lower electronic states, 2 runs (2 to 3 atoms): 60 to 66 s each on 8 vCPUs (AMD EPYC).", "ωB97M-V single point in our DFT code, with a search for lower electronic states (141 atoms): 42 s on one H100.", "r²SCAN+rVV10 single point of a molecule in our DFT code, with a search for lower electronic states, 2 runs (16 to 29 atoms): 31 to 47 s each on 16 vCPUs (AMD EPYC).", "rev-vdW-DF2 single point of a molecule in our DFT code, with a search for lower electronic states, 2 runs (16 to 29 atoms): 24 to 32 s each on 16 vCPUs (AMD EPYC).", "RPBE single point of a molecule in our DFT code, with a search for lower electronic states, 2 runs (16 to 29 atoms): 16 to 17 s each on 16 vCPUs (AMD EPYC).", "HSE06-D3(BJ) single point in our DFT code, with a search for lower electronic states (141 atoms): 18 s on one H100.", "r²SCAN+rVV10 single point of the bulk crystal in our DFT code, with a search for lower electronic states (6 atoms): 3 s on 16 vCPUs (AMD EPYC).", "rev-vdW-DF2 single point of the bulk crystal in our DFT code, with a search for lower electronic states (6 atoms): 4 s on 16 vCPUs (AMD EPYC).", "RPBE single point of the bulk crystal in our DFT code, with a search for lower electronic states (6 atoms): 3 s on 16 vCPUs (AMD EPYC).", "HSE06-D3(BJ) single point of the bulk crystal in our DFT code, with a search for lower electronic states (6 atoms): 47 s on 16 vCPUs (AMD EPYC).", "ωB97M-V single point of the bulk crystal in our DFT code, with a search for lower electronic states (6 atoms): 15 s on one H200."]}